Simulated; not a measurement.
{"formula": "TlCr2PaO8", "space_group": "C2/m", "property": "magnetic ground state among collinear orders", "method": {"name": "r²SCAN", "program": "dft", "known_error": "On insulators without a U in our tests, it told rightly whether a magnet has a net moment or is an antiferromagnet in 124 of 135, missed measured ordered moments by 0.4 μB on average, and gave an order to 9 of 22 that really have none. Its competing phases and elements may have used any of our builds. Put on one zero, their energies agreed within 0.13 meV per atom in nine of ten, but about one magnetic run in fifty ended in another state."}, "notes": ["The moments are spins alone, and a site's is that within a sphere whose radius is about 0.4 of its atom's shortest bond.", "A label such as O2 counts that element's sites, in the structure's order.", "The values with spin–orbit coupling rest on a further run, with no atom moved and the spins started along c. All the others leave it out.", "Few compounds of Pa have been made, so a missing competing phase is likelier than usual."], "caution": "Some of these results are doubtful; see the notes after them.", "values": {"magnetic_order": "ferromagnetic", "kind_of_order_is_decided_in_this_method": false, "net_moment_μB_per_formula_unit": 2.0, "magnetisation_T": 0.11, "site_moments_μB": {"Cr": 0.7, "Pa": 0.08, "O2": -0.05}, "with_spin_orbit": {"sizes_of_spin_moments_μB": {"Cr": 0.7}, "net_spin_moment_μB_per_formula_unit": 2.0}, "without_it_on_the_same_k_points": {"sizes_of_spin_moments_μB": {"Cr": 0.7}, "net_spin_moment_μB_per_formula_unit": 2.0}, "list_of_orders_from_another_structure_or_filling": [{"order": "parallel spins", "energy_meV_per_magnetic_atom": 0}, {"order": "spins opposed in 2/3 of the Cr–Cr pairs at 5.05 Å and 1/3 at 5.09 Å", "energy_meV_per_magnetic_atom": 5.1}, {"order": "spins opposed in 1/3 of the Cr–Cr pairs at 5.05 Å and 1/3 at 5.09 Å", "energy_meV_per_magnetic_atom": 5.2}, {"order": "spins opposed in all of the Cr–Cr pairs at 5.05 Å and none at 5.09 Å", "energy_meV_per_magnetic_atom": 5.9}]}, "structure": {"cell": {"a": 10.07, "b": 5.703, "c": 7.647, "beta": 91.32}, "sites": [["Tl", "2a", 0, 0, 0], ["Cr", "4i", 0.3329, 0, 0.2459], ["Pa", "2c", 0, 0, 0.5], ["O", "4i", 0.1831, 0, 0.3428], ["O", "4i", 0.3328, 0, 0.0377], ["O", "8j", 0.0755, 0.2585, 0.6776]], "relaxed_in": "r²SCAN", "starting_structure": "a calculated one from the Alexandria database"}, "ground_state": {"method": "r²SCAN", "program": "dft", "energy_above_hull_meV_per_atom": 122}, "notes_on_the_results": {"notes": ["By their coarse meshes of k-points, the list's energies can be several meV off.", "The runs in the list of orders had another structure, spin state or filling of the orbitals than the ground state, so their energies don't measure the coupling of its spins.", "The crystal's relaxation began in space group P-3m1 with 12 atoms in the primitive cell, and didn't keep that symmetry.", "The magnetic order is undecided, since the lowest states are too close to rank with confidence. One of them has opposed spins and no net moment, and the values are for another.", "This is the lowest state found from 16 collinear starts. The list's distances and energies, per Cr, are from rougher runs with fewer k-points, on the structure to which parallel spins first relaxed. With the two compared states relaxed and with the full k-points, the best other state (spins opposed in 1/3 of the pairs at 5.05 Å and 1/3 at 5.09 Å) lies 1.0 meV per Cr higher. The gap depends on the order: in r²SCAN and on the same k-points, another state, with opposed spins and no net moment, has a gap that is 0.27 eV wider. The list leaves out further states, from +6.9 up.", "Parallel spins gain 58 meV per Cr on leaving the crystal's symmetry, under which the electrons share a degenerate level's orbitals equally. That comes from filling some of those orbitals rather than others, together with the distortion, and mostly from the filling if the atoms hardly move.", "Without a U, the gap in r²SCAN of a compound with moments on an open d shell can be several times too narrow."]}}